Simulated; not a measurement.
{"formula": "LaNbPt2Sn2", "space_group": "Pmn2_1", "property": "electric field gradients and quadrupole couplings", "method": {"name": "r²SCAN", "program": "dft", "known_error": "In our tests on 74 crystals, 83 quadrupole couplings of various elements lay typically 10% from the measured ones, and within 25% four times in five, though small ones can be far off."}, "notes": ["The gradients are for atoms at rest. Vzz is the tensor's principal value of largest size. A coupling is the size of eQVzz/h, for the isotope's tabulated quadrupole moment Q (Stone, IAEA, INDC(NDS)-0833, 2021). A site's number counts its element's sites in the structure's order.", "Spin–orbit coupling is left out, which can move the gradients at and beside Pt and Sn. In our tests it moved some heavy elements' by next to nothing, and Bi's in Bi₂Se₃ by over half.", "The remaining notes are on the crystal's structure and ground state.", "In an intermetallic compound, boride, carbide or silicide of a transition metal, the gap in r²SCAN can be too wide as well as too narrow."], "caution": "Some of these results are doubtful; see the notes after them.", "structure": {"cell": {"a": 4.552, "b": 9.373, "c": 6.598}, "sites": [["La", "2a", 0, 0.1182, 0], ["Nb", "2a", 0, 0.6165, 0.001], ["Pt", "2a", 0, 0.3953, 0.7376], ["Pt", "2a", 0, 0.8356, 0.7768], ["Sn", "2a", 0, 0.1477, 0.5075], ["Sn", "2a", 0, 0.6182, 0.4841]], "relaxed_in": "r²SCAN", "starting_structure": "a calculated one from the Open Quantum Materials Database"}, "values": {"sites": {"La": {"Vzz_1e21_V_per_m2": -5.58, "asymmetry": 0.13, "isotope": "139La", "quadrupole_coupling_size_MHz": 27.8, "highest_NQR_line_MHz": 5.94}, "Nb": {"Vzz_1e21_V_per_m2": 2.44, "asymmetry": 0.0, "Vzz_axis": "at 62° to its shortest bond (to Pt)", "isotope": "93Nb", "quadrupole_coupling_size_MHz": 18.9, "highest_NQR_line_MHz": 3.14}, "Pt1": {"Vzz_1e21_V_per_m2": null}, "Pt2": {"Vzz_1e21_V_per_m2": null}, "Sn1": {"Vzz_1e21_V_per_m2": 4.97, "asymmetry": 0.48}, "Sn2": {"Vzz_1e21_V_per_m2": 3.86, "asymmetry": 0.93}}}, "ground_state": {"method": "r²SCAN", "program": "dft", "energy_above_hull_meV_per_atom": 19, "magnetic_order": "none"}, "notes_on_the_results": {"notes": ["In 10²¹ V/m², Vzz comes out as +2.94 (asymmetry 0.48) at Pt1 and +30.1 (asymmetry 0.20) at Pt2. That isn't given as a value, since it's what is left of large parts that cancel, on which our codes have disagreed.", "Among the atoms of Nb, Vzz lies along 2 different directions.", "By Löwdin's projections, Nb's d orbitals hold 4.11 electrons, and dxy + dx²−y² − (dxz + dyz)/2 − dz² is +0.08, with z along the axis of Vzz. These counts move charge from anions to cations, so they compare only between sites with like neighbours, and to about 0.03 electron. A positive imbalance makes Vzz more positive, but uneven p orbitals, which aren't counted, often outweigh it.", "Where the asymmetry is near 1, Vzz's sign and axis say little."]}, "run_times": {"this_property": ["r²SCAN single point with electric field gradients (12 atoms, 140 k-points): 41 s on 4 vCPUs (AMD EPYC).", "r²SCAN single point (12 atoms, 140 k-points): 49 s on 4 vCPUs (AMD EPYC).", "Together these used 6.0 vCPU-minutes."]}}